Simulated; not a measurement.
{"formula": "ScTaO4", "space_group": "Pnc2", "property": "phonon spectrum", "method": {"name": "harmonic phonons by finite displacements in r²SCAN", "program": "The DFT code for the forces and phonopy 4.13 for the interpolation, with our own scripts for the force constants and sums", "known_error": "In our tests of r²SCAN on insulators without moments, the highest optical frequency at Γ, without any longitudinal shift, was typically 1.3% from the measured one (91 crystals) and the entropy at 298 K 1.2% (62), with nine in ten within about 6 and 4%, but one soft polar mode was 30% too low."}, "notes": ["The force constants are from frozen waves at 10 distinct wavevectors, on a superlattice that is at least 11 Å across.", "The LO–TO splitting is from Born charges and ε∞ found by perturbation theory with r²SCAN.", "The sums over the modes are given whether or not the crystal survives to each temperature, and leave out anharmonicity and thermal expansion.", "An instability between the calculated wavevectors could be missed, as could a weak one to a uniform strain.", "The Debye temperature is that of a Debye spectrum with the same mean frequency, and can lie far from the usual one, which rests on the sound waves.", "The dispersion's lines are in the reciprocal axes of the conventional cell, and run from Γ up to the wave that doubles the primitive cell. A point with * is interpolated, which is least sure for the lowest branches, and can make a real mode imaginary. At ζ = 0 the longitudinal modes have their shift for that direction.", "Wavevectors q are in the reciprocal axes of the conventional cell.", "The values leave out spin–orbit coupling.", "The remaining notes are on the crystal's structure and ground state.", "In a wide-gap oxide of Ti, V, Nb, Ta, Mo or W, the gap in r²SCAN is typically 0 to 15% below the measured edge of absorption, by our tests."], "structure": {"cell": {"a": 5.141, "b": 4.781, "c": 5.686}, "sites": [["Sc", "2a", 0, 0, 0], ["Ta", "2b", 0.5, 0, 0.354], ["O", "4c", 0.1862, 0.212, 0.2857], ["O", "4c", 0.342, 0.738, 0.5638]], "relaxed_in": "r²SCAN", "starting_structure": "a calculated one from the Alexandria database"}, "values": {"has_imaginary_modes": false, "highest_frequency_cm-1": 856, "optical_frequencies_at_gamma_cm-1": [138, 141, 146, 192, 195, 196, 214, 229, 261, 279, 283, 287, 309, 309, 341, 346, 393, 409, 414, 415, 427, 444, 469, 482, 498, 523, 590, 604, 617, 621, 669, 741, 856], "frequencies_at_zone_boundary_cm-1": {"q = (1/2, 0, 0)": [74, 88, 115, 124, 130, 173, 191, 195, 202, 220, 241, 242, 274, 299, 304, 321, 324, 351, 356, 364, 414, 415, 426, 443, 446, 469, 482, 505, 550, 602, 609, 633, 677, 763, 778, 848], "q = (0, 1/2, 1/2)": [76, 76, 130, 130, 176, 176, 180, 180, 230, 230, 256, 256, 270, 270, 304, 304, 324, 324, 379, 379, 421, 421, 436, 436, 454, 454, 480, 480, 567, 567, 614, 614, 691, 691, 833, 833], "q = (0, 0, 1/2)": [80, 80, 115, 115, 148, 148, 207, 207, 239, 239, 248, 248, 277, 277, 302, 302, 326, 326, 388, 388, 398, 398, 450, 450, 459, 459, 513, 513, 555, 555, 643, 643, 678, 678, 827, 827], "q = (1/2, 1/2, 0)": [98, 98, 105, 105, 139, 139, 210, 210, 239, 239, 266, 266, 278, 278, 293, 293, 328, 328, 354, 354, 409, 409, 425, 425, 464, 464, 510, 510, 543, 543, 602, 602, 716, 716, 821, 821], "q = (1/2, 1/2, 1/2)": [100, 100, 114, 114, 141, 141, 182, 182, 231, 231, 273, 273, 279, 279, 296, 296, 358, 358, 362, 362, 419, 419, 450, 450, 467, 467, 477, 477, 537, 537, 598, 598, 702, 702, 822, 822], "q = (0, 1/2, 0)": [104, 104, 130, 130, 156, 156, 211, 211, 218, 218, 256, 256, 267, 267, 296, 296, 327, 327, 351, 351, 403, 403, 448, 448, 460, 460, 492, 492, 575, 575, 610, 610, 714, 714, 838, 838], "q = (1/2, 0, 1/2)": [116, 116, 117, 117, 151, 151, 221, 221, 231, 231, 269, 269, 277, 277, 299, 299, 332, 332, 365, 365, 408, 408, 435, 435, 473, 473, 477, 477, 592, 592, 597, 597, 718, 718, 822, 822]}, "dispersion_cm-1": {"(ζ, 0, 0)": {"ζ = 0": [0, 0, 0, 139, 141, 146, 195, 196, 196, 216, 229, 261, 279, 287, 309, 309, 324, 341, 393, 407, 414, 415, 425, 444, 444, 469, 482, 498, 590, 604, 617, 621, 662, 741, 788, 856], "ζ = 1/4*": [50, 62, 97, 129, 153, 159, 167, 192, 205, 214, 234, 274, 279, 287, 289, 319, 326, 347, 374, 384, 411, 416, 426, 437, 458, 461, 485, 524, 543, 605, 606, 647, 662, 754, 783, 852], "ζ = 1/2": [74, 88, 115, 124, 130, 173, 191, 195, 202, 220, 241, 242, 274, 299, 304, 321, 324, 351, 356, 364, 414, 415, 426, 443, 446, 469, 482, 505, 550, 602, 609, 633, 677, 763, 778, 848]}, "(0, ζ, 0)": {"ζ = 0": [0, 0, 0, 138, 146, 154, 192, 195, 204, 214, 253, 279, 281, 283, 287, 309, 312, 341, 346, 393, 409, 414, 427, 444, 446, 469, 485, 523, 590, 604, 606, 621, 669, 741, 812, 856], "ζ = 1/4*": [61, 63, 102, 139, 146, 174, 174, 204, 215, 220, 241, 273, 283, 285, 293, 306, 316, 319, 345, 375, 412, 413, 424, 433, 461, 476, 492, 511, 572, 583, 611, 619, 690, 730, 821, 851], "ζ = 1/2": [104, 104, 130, 130, 156, 156, 211, 211, 218, 218, 256, 256, 267, 267, 296, 296, 327, 327, 351, 351, 403, 403, 448, 448, 460, 460, 492, 492, 575, 575, 610, 610, 714, 714, 838, 838]}, "(0, 0, ζ)": {"ζ = 0": [0, 0, 0, 138, 141, 150, 192, 195, 196, 214, 229, 261, 283, 284, 309, 309, 341, 346, 352, 393, 409, 415, 427, 438, 469, 482, 498, 523, 552, 590, 617, 621, 669, 720, 785, 856], "ζ = 1/4*": [46, 50, 88, 130, 134, 178, 182, 200, 204, 223, 238, 271, 284, 290, 291, 310, 324, 342, 362, 398, 402, 409, 431, 446, 467, 473, 502, 521, 552, 571, 625, 646, 661, 706, 800, 849], "ζ = 1/2": [80, 80, 115, 115, 148, 148, 207, 207, 239, 239, 248, 248, 277, 277, 302, 302, 326, 326, 388, 388, 398, 398, 450, 450, 459, 459, 513, 513, 555, 555, 643, 643, 678, 678, 827, 827]}}, "density_of_states": {"bin_width_cm-1": 50, "percent_of_modes": [0, 4, 9, 6, 10, 12, 9, 6, 10, 9, 3, 5, 5, 2, 3, 1, 5, 0]}, "mean_frequency_cm-1": 379, "mean_frequency_by_element_cm-1": {"Sc": 276, "Ta": 177, "O": 456}, "debye_temperature_of_the_mean_frequency_K": 728, "widest_gap_cm-1": 15, "branch_groups": [{"branches": 34, "range_cm-1": [0, 763], "kinetic_energy_percent": {"O": 65, "Sc": 18, "Ta": 18}}, {"branches": 2, "range_cm-1": [778, 856], "kinetic_energy_percent": {"O": 96}}], "zero_point_energy_meV_per_atom": 70.6, "vibrational_free_energy_meV_per_atom": {"50 K": 70, "100 K": 69, "200 K": 62, "298 K": 47, "600 K": -33, "1000 K": -194}, "vibrational_entropy_J_per_K_mol_atoms": {"50 K": 0.9, "100 K": 3.8, "200 K": 11.0, "298 K": 17.6, "600 K": 32.4, "1000 K": 44.5}, "isochoric_heat_capacity_J_per_K_mol_atoms": {"50 K": 2.1, "100 K": 6.8, "200 K": 14.4, "298 K": 18.6, "600 K": 22.9, "1000 K": 24.2}, "isochoric_specific_heat_at_298_K_J_per_g_K": 0.385, "mean_on_site_force_constant_N_per_m": {"Sc": 234, "Ta": 521, "O": 228}, "rms_displacement_along_one_axis_at_298_K_Å": {"Sc": 0.066, "Ta": 0.056, "O": 0.074}, "rms_displacement_along_one_axis_at_0_K_Å": {"Sc": 0.04, "Ta": 0.027, "O": 0.053}, "rms_displacement_by_axis_at_298_K_Å": {"Sc": {"a": 0.064, "b": 0.067, "c": 0.068}, "Ta": {"a": 0.055, "b": 0.055, "c": 0.058}, "O": {"a": 0.072, "b": 0.075, "c": 0.074}}}, "ground_state": {"method": "r²SCAN", "program": "dft", "energy_above_hull_meV_per_atom": 17, "magnetic_order": "none"}, "notes_on_the_results": {"notes": ["The optical frequencies at Γ are without the shift of the longitudinal modes, which takes none above the highest.", "The zone's boundary is listed only where a wave doubles the cell. The softest mode there has 87% of its kinetic energy on Ta and 12% on O, and moves the atoms mostly along c. Ta moves furthest.", "The remaining notes are on the crystal's structure and ground state.", "The crystal lies 17 meV per atom above another structure of this formula, one from the Materials Project in space group P2/c."]}, "run_times": {"this_property": ["r²SCAN single point, 86 runs: from 13 s (12 atoms, 64 k-points) to 51 s (24 atoms, 32 k-points) on 4 vCPUs (AMD EPYC), summing to 47 min.", "r²SCAN single point, 36 runs (48 atoms, 16 k-points): 16 to 34 s each on 16 vCPUs (AMD EPYC), summing to 14 min.", "r²SCAN DFPT permittivity and Born charges with their ground state (12 atoms, 72 k-points, further k-points of its own for the field's response): 8 s on 16 vCPUs (AMD EPYC).", "phonopy, phonon spectrum and thermal properties from given force constants (12 atoms): 3 s on 4 vCPUs (AMD EPYC).", "phonopy, phonon density of states from given force constants (12 atoms): 2 s on 4 vCPUs (AMD EPYC).", "phonopy, phonon dispersion from given force constants (12 atoms): 2 s on 4 vCPUs (AMD EPYC).", "Together these used 7.0 vCPU-hours."]}}